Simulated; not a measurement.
{"formula": "La2MnFeO6", "space_group": "C2/m", "property": "refractive index and optical absorption", "method": {"name": "r²SCAN+U by independent particles, moved to HSE06's gap, without excitons, local fields, phonons or spin–orbit coupling", "program": "dft", "known_error": "We have no test on magnets, and in our tests on 54 other crystals with direct gaps over 1.2 eV, it missed the refractive index measured below the gap by 3% on average."}, "notes": ["In a magnet one shift for all transitions is crude, and those within an ion's own shell, which colour many such crystals, are missing. r²SCAN+U misplaces the f levels of La, so the transitions from or to them are unreliable.", "The onsets share the error of HSE06's gap. In our tests on 44 magnetic insulators of 3d metals, HSE06 missed the measured gap, mostly an edge of absorption, by 0.7 eV on average, and was usually too wide.", "The remaining notes are on the crystal's structure and ground state.", "In our tests on oxides, the gap in r²SCAN with a U missed measured ones by 0.5 eV on average, and was about as often too wide as too narrow.", "r²SCAN+U can choose the wrong magnetic order, or give one to a crystal that really has none.", "With a U, an order of the d orbitals can distort a crystal far more than it really does."], "values": {"refractive_index_at_long_wavelengths": 2.28, "electronic_permittivity": 5.18, "refractive_index_at_589_nm": 2.39, "refractive_index_at_589_nm_by_polarisation": {"at 59° from c": 2.35, "along b": 2.37, "at 26° from a": 2.46}, "birefringence_at_long_wavelengths": 0.107, "birefringence_at_589_nm": 0.108, "abbe_number": null, "onset_of_direct_absorption_at_1_per_μm_eV": 2.69, "onset_above_band_gap_eV": 0.43, "onset_of_direct_absorption_at_10_per_μm_eV": 3.08, "direct_absorption_at_589_nm_per_μm": 0, "efficiency_of_an_ideal_solar_cell_0.5_μm_thick_by_direct_absorption_percent": 7.8}, "structure": {"cell": {"a": 9.722, "b": 5.462, "c": 5.528, "beta": 123.5}, "sites": [["La", "4i", 0.2524, 0, 0.7612], ["Mn", "2a", 0, 0, 0], ["Fe", "2d", 0, 0.5, 0.5], ["O", "4i", 0.2619, 0, 0.346], ["O", "8j", 0.0465, 0.2461, 0.8026]], "relaxed_in": "r²SCAN+U (U = 1.7 eV on Mn and 2.5 eV on Fe)", "starting_structure": "a calculated one from the Open Quantum Materials Database"}, "ground_state": {"method": "r²SCAN+U", "program": "dft", "energy_above_hull_meV_per_atom": 21, "magnetic_order": "antiferromagnetic"}, "notes_on_the_results": {"notes": ["Every transition is moved up by 1.11 eV, which makes the least direct gap 2.53 eV, as in HSE06. The band gap in HSE06 is 2.26 eV, and without phonons nothing is absorbed between the two.", "The transition across r²SCAN+U's least direct gap is forbidden or nearly so: its Kane energy 2|p|²/m is under 0.01 eV. The first transition at that point whose mean Kane energy is 1 eV or more lies 3.03 eV higher.", "Some polarisation reaches 1 per μm at 2.62 eV, and at 2.77 eV all of them do, a spread of 0.15 eV. The first polarisation lies along b and the last at 11° from a, 90° apart.", "Up to 10 eV, the mean ε₂, smoothed, has peaks of 1.3 at 3.1 eV, 4.8 at 4.1 eV, 3.6 at 5.2 eV and 4.9 at 7.0 eV.", "The mean index rises by 0.1395 from 656 to 486 nm, for an Abbe number of 10.0, which doesn't count, since the crystal absorbs at or near those wavelengths.", "Sunlight (AM1.5G) offers 9.5 mA/cm² above the band gap of 2.26 eV, of which a film 500 nm thick on a mirror, with no reflection at its front, absorbs 4.4 by direct transitions. With only the radiative loss of a perfect absorber with that gap, a film's efficiency would be 7.8%.", "The remaining notes are on the crystal's structure and ground state.", "The crystal's relaxation began in space group R-3 with 10 atoms in the primitive cell, and didn't keep that symmetry."]}, "run_times": {"this_property": ["HSE06 single point with band energies (20 atoms, 32 k-points, bands at 1 k-point, spin-polarised): 60 s on 16 vCPUs (AMD EPYC).", "r²SCAN+U single point with independent-particle optics, 2 runs (20 atoms, 150 k-points, spin-polarised): 49 s (1 k-point for the optics, 94 empty bands) and 21 min (124 empty bands) on 16 vCPUs (AMD EPYC).", "Together these used 6.1 vCPU-hours."]}}